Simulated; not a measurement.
{"formula": "La12Cr5C15", "space_group": "P-62m", "property": "electric field gradients and quadrupole couplings", "method": {"name": "r²SCAN", "program": "dft", "known_error": "In our tests on 74 crystals, none a known magnet or with a U, 83 quadrupole couplings lay typically 10% from the measured ones, but small ones can be far off, and in four salts with nearly degenerate d orbitals Fe's Mössbauer splittings were mostly 1.6 to 3 times too large."}, "notes": ["The gradients are for atoms at rest. Vzz is the tensor's principal value of largest size. A coupling is the size of eQVzz/h, for the isotope's tabulated quadrupole moment Q (Stone, IAEA, INDC(NDS)-0833, 2021). A site's number counts its element's sites in the structure's order.", "The gradients are those of the magnetic state, whose order, uneven filling of the orbitals or slight distortion can give a site a gradient or an asymmetry that the structure's symmetry forbids. Where it makes a site's atoms differ, the largest is given. An NQR line leaves out the hyperfine field of that order, which would split it.", "The remaining notes are on the crystal's structure and ground state.", "r²SCAN can give a metal moments that are too large, or that the real one lacks, and can choose the wrong order."], "caution": "Some of these results are doubtful; see the notes after them.", "values": {"sites": {"La1": {"Vzz_1e21_V_per_m2": -14.9, "asymmetry": 0.22, "Vzz_axis": "along c (towards a neighbouring C)", "isotope": "139La", "quadrupole_coupling_size_MHz": 74.5, "highest_NQR_line_MHz": 15.9}, "La2": {"Vzz_1e21_V_per_m2": 10.9, "asymmetry": 0.88, "Vzz_axis": "at right angles to c", "isotope": "139La", "quadrupole_coupling_size_MHz": 54.3, "highest_NQR_line_MHz": 10.7}, "La3": {"Vzz_1e21_V_per_m2": 20.4, "asymmetry": 0.16, "Vzz_axis": "at right angles to c", "isotope": "139La", "quadrupole_coupling_size_MHz": 101, "highest_NQR_line_MHz": 21.7}, "Cr1": {"Vzz_1e21_V_per_m2": 11.1, "asymmetry": 0.0, "isotope": "53Cr", "quadrupole_coupling_size_MHz": 40.2, "highest_NQR_line_MHz": 20.1}, "Cr2": {"Vzz_1e21_V_per_m2": 11.0, "asymmetry": 0.26, "isotope": "53Cr", "quadrupole_coupling_size_MHz": 40.0, "highest_NQR_line_MHz": 20.2}, "C1": {"Vzz_1e21_V_per_m2": 1.31, "asymmetry": 0.73}, "C2": {"Vzz_1e21_V_per_m2": -3.08, "asymmetry": 0.45}, "C3": {"Vzz_1e21_V_per_m2": -4.3, "asymmetry": 0.26}, "C4": {"Vzz_1e21_V_per_m2": -2.45, "asymmetry": 0.44}}}, "structure": {"cell": {"a": 10.963, "c": 5.478}, "sites": [["La", "3f", 0.207, 0, 0], ["La", "3f", 0.583, 0, 0], ["La", "6k", 0.1865, 0.4609, 0.5], ["Cr", "2c", "1/3", "2/3", 0], ["Cr", "3g", 0.8598, 0, 0.5], ["C", "3g", 0.1975, 0, 0.5], ["C", "3g", 0.5646, 0, 0.5], ["C", "3g", 0.687, 0, 0.5], ["C", "6j", 0.1957, 0.483, 0]], "relaxed_in": "r²SCAN", "starting_structure": "a guess, made by putting other elements into another crystal's structure, and relaxing or resizing it with learned potentials"}, "ground_state": {"method": "r²SCAN", "program": "dft", "energy_above_hull_meV_per_atom": 0, "magnetic_order": "antiferromagnetic"}, "notes_on_the_results": {"notes": ["At Cr1, Cr2, C1, C2, C3 and C4, a coarser mesh of k-points may change the gradient by up to a quarter, or by 0.04 × 10²¹ V/m² where it is small.", "Where the asymmetry is near 1, Vzz's sign and axis say little."]}, "run_times": {"this_property": ["r²SCAN single point with electric field gradients, 2 runs (64 atoms, spin-polarised): 5.2 min (4×4×4 k-mesh) and 7.1 min (5×5×5 k-mesh) on 16 vCPUs (Intel Xeon)."]}}